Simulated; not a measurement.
{"formula": "MnGeTeO6", "space_group": "P312", "property": "lattice thermal conductivity", "of": {"temperature_K": 300}, "method": {"name": "the phonons' Boltzmann equation with three-phonon, four-phonon and isotope scattering but none by spins, and wave-like tunnelling between branches, on forces from r²SCAN+U", "program": "The DFT code, phono3py 4.13 and FourPhonon 1.3, with our own scripts for the force constants", "known_error": "In our test of r²SCAN near 300 K on 44 crystals that are bonded in three dimensions, it lay typically 13% above single crystals' measured values and 50% above polycrystals', and one in ten was off by a factor of 2. None of those was a metal or a magnet, or held hydrogen."}, "notes": ["The conductivity is a mean over directions, for the perfect lattice as it is at 0 K, whether or not that survives to this temperature.", "The force constants were fitted to the forces in 40 randomly displaced supercells, with Born charges found by perturbation theory with PBEsol+U, on the crystal as relaxed in that, with a U of 3.9 eV on Mn.", "The strongest bonds set the cubic forces' share, which says little of a loosely held atom.", "The carriers' medians are weighted by the heat that each mode carries, and that of the free path needn't be the product of the other two. These medians follow whichever modes still carry the heat, so more scattering can raise them.", "The carriers' speed along a direction is only its part that way, and the figures that name no direction are of the mean.", "Branches are counted from the lowest at each wavevector.", "The phonons' mesh has 1,331 wavevectors, and a listed mode's share of the heat is that of all its equivalent wavevectors together. The modes nearest Γ also stand for the longer waves that the mesh misses, so their shares, and those of the lowest frequencies, depend on the mesh.", "Tunnelling between branches is in the conductivity, and is left out of the shares of the heat and of the medians.", "The crystal is taken as perfectly ordered, and any mixing of its elements on one kind of site, as in a solid solution, would usually lower the conductivity, and greatly if their masses differ widely.", "The heat capacity and the diffusivity too are the vibrations' alone.", "Wavevectors q are in the reciprocal axes of the conventional cell.", "The values leave out spin–orbit coupling.", "The remaining notes are on the crystal's structure and ground state.", "In our tests on oxides of divalent Mn or Ni, the gap in r²SCAN with a U was mostly too narrow, by up to 1.8 eV.", "r²SCAN+U can choose the wrong magnetic order, or give one to a crystal that really has none."], "values": {"conductivity_W_per_m_K": 11, "conductivity_by_axis_W_per_m_K": {"a": 13, "b": 13, "c": 5.9}, "isotopically_pure_conductivity_W_per_m_K": 11, "conductivity_in_100_nm_grains_W_per_m_K": 6.9, "conductivity_by_axis_within_one_100_nm_grain_W_per_m_K": {"a": 8.4, "b": 8.4, "c": 3.9}, "frequency_below_which_heat_is_carried_in_100_nm_grains_cm-1": {"50%": 100, "90%": 302}, "percent_of_heat_by_the_lowest_three_branches_in_100_nm_grains": 75, "lattice_thermal_diffusivity_mm2_per_s": 4.0, "isochoric_heat_capacity_MJ_per_m3_K": 2.62, "heat_carriers": {"median_free_path_nm": 41, "median_speed_km_per_s": 3.4, "median_lifetime_ps": 11, "percent_of_heat_capacity_that_carries_half_the_heat": 1.3}, "heat_carriers_along_the_best_direction": {"median_speed_km_per_s": 2.8, "median_lifetime_ps": 11, "percent_of_heat_capacity_that_carries_half_the_heat": 0.81}, "heat_carriers_along_the_worst_direction": {"median_speed_km_per_s": 1.9, "median_lifetime_ps": 13, "percent_of_heat_capacity_that_carries_half_the_heat": 0.64}, "frequency_below_which_heat_is_carried_cm-1": {"50%": 89, "90%": 224}, "percent_of_heat_by_frequency_cm-1": {"0 to 50": 15, "50 to 100": 47, "100 to 150": 22, "150 to 200": 4, "200 to 250": 4, "250 to 300": 2, "300 to 350": 2, "over 350": 4}, "percent_of_heat_by_branch": {"1": 18, "2": 29, "3": 36, "4": 1, "5": 1, "6": 0, "7 to 27": 15}, "modes_that_carry_the_most_heat": [{"branch": 3, "at": "q = (1/11, 0, 0)", "equivalent_wavevectors": 6, "frequency_cm-1": 52, "speed_km_per_s": 7.3, "lifetime_ps": 46, "percent_of_heat": 7.7}, {"branch": 3, "at": "q = (1/11, 0, 1/11)", "equivalent_wavevectors": 12, "frequency_cm-1": 58, "speed_km_per_s": 6.5, "lifetime_ps": 19, "percent_of_heat": 4.3}, {"branch": 2, "at": "q = (1/11, 0, 1/11)", "equivalent_wavevectors": 12, "frequency_cm-1": 33, "speed_km_per_s": 3.5, "lifetime_ps": 44, "percent_of_heat": 2.8}, {"branch": 2, "at": "q = (1/11, 0, 0)", "equivalent_wavevectors": 6, "frequency_cm-1": 27, "speed_km_per_s": 3.9, "lifetime_ps": 54, "percent_of_heat": 2.5}, {"branch": 3, "at": "q = (2/11, 0, 1/11)", "equivalent_wavevectors": 12, "frequency_cm-1": 104, "speed_km_per_s": 6.6, "lifetime_ps": 12, "percent_of_heat": 2.2}, {"branch": 3, "at": "q = (0, 0, 1/11)", "equivalent_wavevectors": 2, "frequency_cm-1": 34, "speed_km_per_s": 5.2, "lifetime_ps": 76, "percent_of_heat": 2.1}, {"branch": 3, "at": "q = (1/11, 1/11, 0)", "equivalent_wavevectors": 6, "frequency_cm-1": 89, "speed_km_per_s": 7.0, "lifetime_ps": 17, "percent_of_heat": 1.9}, {"branch": 2, "at": "q = (1/11, 1/11, 1/11)", "equivalent_wavevectors": 6, "frequency_cm-1": 49, "speed_km_per_s": 3.5, "lifetime_ps": 70, "percent_of_heat": 1.9}], "heat_capacity_weighted_anharmonic_linewidth_percent_of_frequency": 1.2, "cubic_forces_at_classical_thermal_displacements_percent_of_harmonic": 12, "four_phonon_percent_of_heat_carrying_phonons_scattering": 5, "tunnelling_percent_of_conductivity": 2}, "structure": {"cell": {"a": 5.012, "c": 4.697}, "sites": [["Mn", "1a", 0, 0, 0], ["Ge", "1d", "1/3", "2/3", 0.5], ["Te", "1f", "2/3", "1/3", 0.5], ["O", "6l", 0.0045, 0.3655, 0.7235]], "relaxed_in": "r²SCAN+U (U = 1.7 eV on Mn)", "starting_structure": "a calculated one from the Open Quantum Materials Database"}, "ground_state": {"method": "r²SCAN+U", "program": "dft", "energy_above_hull_meV_per_atom": 0, "magnetic_order": "antiferromagnetic"}, "notes_on_the_results": {"notes": ["The forces are those of the antiferromagnetic state that was calculated, at 0 K. Its spins then have less symmetry than the crystal, so the fit averages the force constants over their domains, and misses the harmonic forces by 0.9%. Heat that the spins carry is left out, and so is their scattering of phonons. That scattering would lower the lattice's part, above all where the spins are disordered. In our test at 300 K, MnF₂, MnO and MnTe, and NiO and Fe₂O₃ with a U, came out at 0.7 to 1.4 times their measured conductivities, but Cr₂O₃ at 3.4 times.", "The conductivity would be 6% higher without four-phonon scattering, and 1% higher in the relaxation-time approximation.", "Our own correction for the longest sound waves, which phono3py's mesh samples poorly, gives 10% of the conductivity.", "The grains' walls are taken to scatter every phonon. The conductivity in grains includes 0.23 W/(m K) of tunnelling, which was calculated again with the walls' scattering added to the modes' widths. The values by axis within one grain include tunnelling.", "By the fitted force constants, the lowest optical mode at Γ is 160 cm⁻¹, moving the atoms mostly along c, with 56% of its kinetic energy on Ge and 37% on Te; and the lowest mode of the waves that double the cell, at A, is 73 cm⁻¹, moving the atoms mostly perpendicular to c, with 44% of its kinetic energy on Te, 30% on O and 25% on Ge. A mode can be low because its atoms are heavy, so these shares needn't show which atom is held most loosely.", "A separate calculation of its harmonic spectrum, by frozen waves, found no imaginary mode at its own wavevectors."]}, "run_times": {"this_property": ["Drawing of randomly displaced supercells: 4 s on 4 vCPUs (AMD EPYC).", "r²SCAN+U single point, 44 runs (spin-polarised): from 14 s (108 atoms, 4 k-points) to 2.2 min (180 atoms, 6 k-points) on 16 vCPUs, summing to 33 min.", "PBEsol+U single point, 2 runs (36 atoms, spin-polarised): 18 s (30 k-points) and 41 s (120 k-points) on 16 vCPUs (AMD EPYC).", "PBEsol+U relaxation (36 atoms, 30 k-points, spin-polarised, 6 steps): 28 s on 16 vCPUs (AMD EPYC).", "PBEsol+U single point with band energies, 3 runs (36 atoms, 120 k-points, spin-polarised): from 49 s (bands at 15 k-points) to 76 s (bands at 43 k-points) on 16 vCPUs, summing to 3.0 min.", "PBEsol+U DFPT permittivity and Born charges with their ground state (36 atoms, 36 k-points, further k-points of its own for the field's response, spin-polarised): 1.9 min on 16 vCPUs (AMD EPYC).", "phono3py and FourPhonon, phonon Boltzmann transport with three-phonon scattering and randomly sampled four-phonon processes, after a fit of force constants to given forces (9 atoms, 1,331 three-phonon q-points): 4.0 min on 16 vCPUs (AMD EPYC).", "Together these used 12 vCPU-hours."]}}